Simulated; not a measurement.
{"property": "formation energy and charge levels of a defect in a 2D semiconductor or insulator", "host": "monolayer MoSe₂ (2H)", "formula": "MoSe2", "defect": "Fe on a site of Se", "symbol": "Fe_Se", "series": ["Atoms on a site of Se, in monolayer MoSe₂, with what is put in changing", "Monolayers with Fe on the site of an anion, with the host changing"], "method": "Plane-wave PAW DFT in our DFT code, on a free-standing monolayer that repeats only in its plane, with no symmetry and no vibrations. r²SCAN+rVV10 made 93 rough relaxations in a cell of 48 sites at one k-point, from different sites, remade bonds, random moves and net spins, and from the lowest neutral shapes among 120 relaxations in the learned potential PET-MAD and in another. r²SCAN+rVV10 relaxed the lowest few at each charge in the main cell of 108 sites at Γ, and HSE06, which has no dispersion here, relaxed the lowest few of those, and each charge's shape at the next. r²SCAN+rVV10 also tried HSE06's lowest. rev-vdW-DF2 relaxed only r²SCAN+rVV10's lowest, or failing that HSE06's. Each of these three functionals has its own lattice, which is held. Forces were brought under 0.025 eV/Å. The charges from −2 to +2 were tried. The screened hybrid is a single point on HSE06's structure. It is r²SCAN with a share of exact exchange that follows the sheet's calculated screening, from 6% at short range to 100% at long range. Spin–orbit coupling is only in the values that name it, which are single points with any moment along the normal. Each listed charge's lowest state in the main cell was tested by our DFT code's search for lower electronic states. A charged cell is corrected to a lone defect by our own form of the dielectric-slab correction (after Komsa and others, Phys. Rev. X 4, 031044), with r²SCAN+rVV10's static polarisabilities and the far atoms' potentials.", "lab_check_and_known_error": "This kind missed its lab check for levels, sites and ionisation energies, and passed it for the type of doping. The levels were measured by tunnelling in Mo and W dichalcogenides on substrates, while these sheets are free, and are themselves uncertain by 0.1 to 0.35 eV. With spin–orbit shifts added, HSE06's one-electron levels missed 21 measured depths by 0.30 eV on average (14% of the gap, against a mark of 10%), mostly by being shallower, and ordered 87% of clearly different pairs rightly. Its charge transition levels missed 12 by 0.29 eV (15%), the screened hybrid's by 0.27 (14%), and both ordered only 55% rightly. HSE06 had the measured type of doping in 24 of 26 cases, and the site, shape or spin in 10 of 14, some of them measured on thicker crystals, and two hosts' ionisation energies missed by 3% on average. Before doubtful measurements were set aside those were 25 of 29, 10 of 15 and, for three hosts, 6%. No formation energy was checked against a measurement. In r²SCAN+rVV10, and mostly in Mo and W dichalcogenides, a cell about twice as large moved formation energies and levels by 0.02 eV on average (under 1% of the mean energy or gap), though a shallow carrier's can move by 0.2. In that functional VASP repeated 49 formation energies to 0.02 eV on average (0.7% of their mean size), and 99 levels to under 0.01 eV (0.3% of the gap). In 59 cases from across this kind, a search with three times the starts found an HSE06 state that was over 0.1 eV lower (4% of a typical gap) at 10 of 195 charges, by up to 0.85 eV, though at none in a Mo or W dichalcogenide.", "definitions": "A defect counts as named while its guests stay near their sites and no other atom leaves its own by most of a bond. Other defects of the same atoms, such as swaps, weren't searched in full. Charge transition levels are thermodynamic, between the lowest shapes and spins found at each charge, and include the weakly screened energy of charging a sheet in vacuum. Of the band gaps, only the screened hybrid's and G₀W₀'s have that energy too, so a level just beyond another method's edge (a negative depth) can be inside a free sheet's gap. The screened hybrid's depths can be a few tenths of an eV too large, as its gap is mostly wider than G₀W₀'s and lacks spin–orbit coupling. A substrate or a dielectric would narrow the gap, and make donors and acceptors shallower. A carrier spreads over the cell if its mean weight on the outer half of the atoms is over 60% of that on all. A charge that is only such a carrier isn't counted, and a method that doesn't hold a charge has no value for its levels. A defect that is positive at mid-gap acts as a donor, and one that is negative as an acceptor, while a neutral one may still be a deep trap. There two charges are given where a level lies within 0.1 eV, and a neutral defect's spread carrier counts as given up. The screening length is 2π times the in-plane polarisability. One-electron levels are Kohn–Sham eigenvalues above that method's valence band, aligned by the far atoms with no charge correction. They're among the ten bands on either side of the last filled one, less those that spread over the cell. Without spin or spin–orbit coupling each holds two electrons. HSE06's solid reservoirs have r²SCAN+rVV10's cells, which are scaled to its own minimum unless they hold layers, chains or molecules. In a limit that is rich in one of the host's elements, the monolayer sets the other's, and no further compound is considered. A method in which the monolayer is unstable against its elements has no such limits. Heights count from the bent sheet, and nearest atoms are in Å from the defect's middle, with z along the normal. Moments are Hirshfeld's. A small v is a vacancy.", "notes": ["The functionals differ over magnetic metals, and HSE06 suits them least, so formation energies from metallic Fe are less sure, though the levels don't rest on that. In HSE06, r²SCAN+rVV10 and rev-vdW-DF2 that metal has 2.9, 2.6 and 2.1 μB, and a cohesion of 3.3, 4.9 and 5.0 eV an atom.", "Fe_Se(0) has another spin within 0.05 eV in HSE06, so its spin is undecided.", "At the charge +2, HSE06 didn't hold a further hole at the defect.", "In HSE06 the level to the charge -2 lies well inside the conduction band, and isn't listed."], "host_values": {"lattice_constants_Å": {"HSE06": [3.281], "r²SCAN+rVV10": [3.304], "rev-vdW-DF2": [3.304]}, "bonds_in_HSE06_Å": {"Mo–Se": [2.51]}, "band_gap_eV": {"HSE06": 1.98, "screened hybrid": 2.44, "r²SCAN+rVV10": 1.57, "rev-vdW-DF2": 1.49, "r²SCAN+rVV10 with spin–orbit coupling": 1.46, "G₀W₀ from r²SCAN, on HSE06's structure": 2.18}, "valence_band_from_the_vacuum_eV": {"HSE06": -5.72, "screened hybrid": -5.99, "r²SCAN+rVV10": -5.58, "rev-vdW-DF2": -5.53, "r²SCAN+rVV10 with spin–orbit coupling": -5.48}, "static_screening_length_in_r²SCAN+rVV10_Å": 49.5, "carriers_trapped_by_the_perfect_sheet": {"about": "In the same cells and methods, the sheet with no defect was searched for a pair of holes or of electrons that traps itself, from joined atoms and broken bonds, and in HSE06 for a single carrier, from a few distortions. A positive depth means that they are lower trapped than in the band, and a negative one that the state is metastable. No barrier to trapping was calculated, and none of this was checked against a measurement.", "states": [{"carriers": "an electron", "structure_in_HSE06": "No bond is made or broken. The largest moment is 0.53 μB, on Mo.", "transition": "(0/-1)", "below_the_conduction_band_eV": {"HSE06": -0.29, "screened hybrid": -0.07}}]}, "formation_energy_eV_per_formula_unit": {"HSE06": -2.31, "r²SCAN+rVV10": -2.05, "rev-vdW-DF2": -1.85}}, "formation_energy_when_neutral_eV": {"from bcc Fe and solid Se (P3_121)": {"HSE06": 3.21, "r²SCAN+rVV10": 3.84, "rev-vdW-DF2": 3.92}, "on the two limits": "They are lower bounds, since a guest's own compounds with the host's elements may form first, which can raise them by several eV.", "Mo-rich, with Fe from bcc Fe": {"HSE06": 2.06, "r²SCAN+rVV10": 2.82, "rev-vdW-DF2": 3.0}, "Se-rich, with Fe from bcc Fe": {"HSE06": 3.21, "r²SCAN+rVV10": 3.84, "rev-vdW-DF2": 3.92}}, "charge_with_the_Fermi_level_at_mid_gap": {"HSE06": "0", "screened hybrid": "0", "r²SCAN+rVV10": "0", "rev-vdW-DF2": "0"}, "charges_stable_within_the_gap": {"HSE06": [1, 0, -1], "screened hybrid": [1, 0, -1]}, "charge_transition_levels": [{"transition": "(+1/0)", "from_the_vacuum_eV": {"HSE06": -5.09, "screened hybrid": -5.07, "r²SCAN+rVV10": -5.09, "rev-vdW-DF2": -5.04, "r²SCAN+rVV10 with spin–orbit coupling": -5.08}, "above_the_valence_band_eV": {"HSE06": 0.63, "screened hybrid": 0.91, "r²SCAN+rVV10": 0.49, "rev-vdW-DF2": 0.49, "r²SCAN+rVV10 with spin–orbit coupling": 0.4}, "below_the_conduction_band_eV": {"HSE06": 1.34, "screened hybrid": 1.52, "r²SCAN+rVV10": 1.08, "rev-vdW-DF2": 1.0, "r²SCAN+rVV10 with spin–orbit coupling": 1.07}}, {"transition": "(0/-1)", "from_the_vacuum_eV": {"HSE06": -4.24, "screened hybrid": -4.19, "r²SCAN+rVV10": -4.21, "rev-vdW-DF2": -4.15, "r²SCAN+rVV10 with spin–orbit coupling": -4.2}, "above_the_valence_band_eV": {"HSE06": 1.48, "screened hybrid": 1.79, "r²SCAN+rVV10": 1.37, "rev-vdW-DF2": 1.38, "r²SCAN+rVV10 with spin–orbit coupling": 1.28}, "below_the_conduction_band_eV": {"HSE06": 0.49, "screened hybrid": 0.64, "r²SCAN+rVV10": 0.2, "rev-vdW-DF2": 0.11, "r²SCAN+rVV10 with spin–orbit coupling": 0.19}}], "agreement_of_the_methods": "HSE06, r²SCAN+rVV10 and rev-vdW-DF2 agree on the sign of the formation energy from the elements, and span 0.71 eV, or 18% of the largest. HSE06, screened hybrid, r²SCAN+rVV10 and rev-vdW-DF2 agree on its charge at mid-gap. From the vacuum, the 4 functionals' (+1/0) levels span 0.05 eV, or 3% of HSE06's gap. From the vacuum, the 4 functionals' (0/-1) levels span 0.09 eV, or 5% of HSE06's gap.", "states": [{"charge": 1, "method": "HSE06", "net_spin_μB": 3, "structure": "One Fe lies 0.15 Å outwards from a site of Se, with 3 Mo at 2.62 Å.", "largest_moments_μB": ["Fe 3.29", "Mo -0.12", "Mo -0.12", "Mo -0.12"], "Bader_charges_e": ["Fe +0.44"], "one_electron_levels_in_the_gap_eV": {"HSE06": ["1.29 (×2): up, empty, 63% on Mo, 26% on Se, 11% on Fe", "1.45 (×2): down, empty, 53% on Mo, 26% on Fe, 21% on Se"], "r²SCAN+rVV10 with spin–orbit coupling": ["0.79 (×2): empty", "0.92 (×2): empty", "1.21 (×2): empty", "1.40: empty"]}, "charge_correction_eV": 0.76, "nearest_atoms": ["Fe 0.00 0.00 1.73", "Mo -1.61 0.93 -0.12", "Mo -0.01 -1.85 -0.12", "Mo 1.60 0.93 -0.13", "Se 3.19 -0.01 1.60", "Se 1.60 -2.76 1.60", "Se -1.60 2.77 1.60", "Se -3.20 -0.01 1.60", "Se 1.59 2.77 1.59", "Se -1.61 -2.76 1.59", "Se -0.01 0.00 -1.80"], "next_states_found": [{"higher_by_eV": {"HSE06": 0.78}, "net_spin_μB": 5, "structure": "One Fe lies 0.11 Å outwards and 0.16 Å sideways from a site of Se, with 3 Mo at 2.62 (×2) and 2.68 Å."}]}, {"charge": 0, "method": "HSE06", "net_spin_μB": 4, "structure": "One Fe lies 0.10 Å outwards and 0.13 Å sideways from a site of Se, with 3 Mo at 2.60 (×2) and 2.63 Å.", "largest_moments_μB": ["Fe 3.38", "Mo 0.33", "Mo 0.32", "Mo -0.21", "Mo -0.06"], "Bader_charges_e": ["Fe +0.44"], "one_electron_levels_in_the_gap_eV": {"HSE06": ["0.60: up, filled, 63% on Mo, 27% on Se, 11% on Fe", "1.52: up, empty, 66% on Mo, 24% on Se, 11% on Fe", "1.79: down, empty, 59% on Mo, 21% on Fe, 20% on Se", "1.83: down, empty, 54% on Mo, 25% on Se, 21% on Fe"], "r²SCAN+rVV10 with spin–orbit coupling": ["0.64: filled", "1.05: empty", "1.25: empty", "1.30: empty"]}, "nearest_atoms": ["Fe 0.00 0.00 1.67", "Mo 0.00 -1.95 -0.10", "Mo -1.68 0.79 -0.15", "Mo 1.68 0.79 -0.15", "Se -1.60 2.62 1.59", "Se 1.61 2.62 1.59", "Se -1.61 -2.87 1.60", "Se 1.62 -2.87 1.60", "Se 3.24 -0.14 1.59", "Se -3.23 -0.14 1.59", "Se 0.00 -0.11 -1.78"], "next_states_found": [{"higher_by_eV": {"HSE06": 0.05}, "net_spin_μB": 2, "structure": "One Fe lies 0.16 Å outwards from a site of Se, with 3 Mo at 2.61, 2.66 and 2.68 Å. Its moments are opposed (a broken-symmetry state), so this isn't a true gap between multiplets."}]}, {"charge": -1, "method": "HSE06", "net_spin_μB": 5, "structure": "One Fe lies on a site of Se, with 3 Mo at 2.61 Å.", "largest_moments_μB": ["Fe 3.50", "Mo 0.46", "Mo 0.46", "Mo 0.46", "Mo -0.07", "Mo -0.07", "Mo -0.07"], "Bader_charges_e": ["Fe +0.43"], "one_electron_levels_in_the_gap_eV": {"HSE06": ["0.79 (×2): up, filled, 64% on Mo, 25% on Se, 11% on Fe", "0.16 (×2): down, filled, 69% on Mo, 24% on Se, 7% on Fe"], "r²SCAN+rVV10 with spin–orbit coupling": ["0.13: filled", "0.87 (×2): filled"]}, "charge_correction_eV": 0.69, "nearest_atoms": ["Fe 0.00 0.00 1.62", "Mo 1.66 0.97 -0.14", "Mo -0.01 -1.92 -0.14", "Mo -1.67 0.96 -0.14", "Se 3.20 0.00 1.59", "Se 1.60 -2.78 1.59", "Se 1.59 2.79 1.59", "Se -1.61 2.79 1.59", "Se -3.22 0.00 1.59", "Se -1.62 -2.78 1.59", "Se -0.01 0.00 -1.75"], "next_states_found": [{"higher_by_eV": {"HSE06": 0.27}, "net_spin_μB": 3, "structure": "One Fe lies 0.10 Å outwards and 0.12 Å sideways from a site of Se, with 3 Mo at 2.60, 2.63 and 2.68 Å. Its moments are opposed (a broken-symmetry state), so this isn't a true gap between multiplets."}]}], "lowest_neutral_shapes_of_the_search": [{"method": "r²SCAN+rVV10, roughly, in the small cell", "above_the_lowest_eV": 0.0, "net_spin_μB": 4, "structure": "One Fe lies 0.15 Å sideways from a site of Se, with 3 Mo at 2.55 (×2) and 2.60 Å."}, {"method": "r²SCAN+rVV10, roughly, in the small cell", "above_the_lowest_eV": 1.27, "net_spin_μB": 0, "structure": "One Fe lies 0.47 Å inwards and 0.93 Å sideways from a site of Se, with 4 Mo at 2.21 (×2), 2.93 and 3.08 Å and 2 Se at 2.53 Å."}], "run_times": ["r²SCAN+rVV10 single point in our DFT code (48 atoms): 16 s on 4 vCPUs (AMD EPYC).", "r²SCAN+rVV10 rough relaxations of the search, up to eight in turn, in our DFT code, 21 runs (48 atoms): 56 to 3,078 s each on 4 vCPUs (AMD EPYC, Intel Xeon).", "relaxations with a learned potential, and not DFT (48 atoms): 9 s on one shared H100.", "relaxations with the learned potential PET-MAD, and not DFT (48 atoms): 135 s on 16 vCPUs (AMD EPYC).", "r²SCAN+rVV10 single point in our DFT code, 6 runs (108 atoms): 47 to 652 s each on 16 vCPUs (AMD EPYC, Intel Xeon).", "r²SCAN+rVV10 relaxation in our DFT code, 14 runs (108 atoms): 105 to 2,252 s each on 16 vCPUs (AMD EPYC, Intel Xeon).", "HSE06 single point in our DFT code (108 atoms): 18 s on one H200.", "HSE06 relaxation in our DFT code, 10 runs (108 atoms): 20 to 62 s each on one H100.", "HSE06 search for a lower electronic state in our DFT code, 4 runs (108 atoms): 51 to 123 s each on one H100.", "r²SCAN+rVV10 search for a lower electronic state in our DFT code, 5 runs (108 atoms): 306 to 2,400 s each on 16 vCPUs (AMD EPYC, AMD EPYC 9755, Intel Xeon).", "screened hybrid single point in our DFT code (108 atoms): 43 s on one H200.", "screened hybrid single point with a search for a lower electronic state in our DFT code, 4 runs (108 atoms): 137 to 264 s each on one H100.", "rev-vdW-DF2 single point in our DFT code (108 atoms): 30 s on 16 vCPUs (AMD EPYC).", "rev-vdW-DF2 relaxation with a search for a lower electronic state in our DFT code, 4 runs (108 atoms): 152 to 1,723 s each on 16 vCPUs (AMD EPYC, AMD EPYC 9755, Intel Xeon).", "r²SCAN+rVV10 spin–orbit single point in our DFT code (108 atoms): 20 s on one H200.", "r²SCAN+rVV10 spin–orbit single point with a search for a lower electronic state in our DFT code, 4 runs (108 atoms): 43 to 109 s each on one H100."]}